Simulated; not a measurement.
{"step": "SiClCH3* → CH3* + SiCl*", "face": "tetragonal MoSi₂(112)", "about": "Part of a network of reactions for the thermal atomic layer deposition of MoSi2 on itself. The slab was cut from the crystal at rev-vdW-DF2's lattice (a = 3.215, c = 7.867 Å), and is 8.3 Å thick, with its lowest 57% of atoms held and Si outermost. In rev-vdW-DF2 it had the lowest surface energy of 19 endings of 9 low-index faces that aren't polar, each in its smallest cell, at chemical potentials midway between those of the film's equilibria with its two neighbouring solids. In rev-vdW-DF2's tests of this slab with Cl, CO and an adatom, a finer k-mesh than the energies' moved an energy of adsorption by up to 0.02 eV (1.8%), a wider cell (where the site was the same) by 0.03 eV (2.3%), and more held layers by 0.09 eV (7.4%), where the percentages are of those energies' mean size. Its outer atoms shift off their symmetric places, in patterns that lie within 0.02 eV a cell of one another. The film is taken to be this form of the crystal, though it may grow in another, or be amorphous.", "method": "Plane-wave PAW DFT in our DFT code. rev-vdW-DF2 made the structures and vibrations, from starts that learned potentials proposed, and r²SCAN+rVV10, optB88-vdW and RPBE are single points on those structures. optB88-vdW is close kin to rev-vdW-DF2, so their agreement shows little, and RPBE has no dispersion, so it binds large fragments too weakly. A star marks what is adsorbed. Each fragment is alone in its cell on a clean face, where a film that grows is crowded and rough. Energies are electronic, with no zero-point energy unless they say so. The slab is Mo24Si60, with its lowest 48 atoms held, in a cell of 1.24 nm² by 25 Å, with a dipole correction. Its k-mesh is 2×2 shifted for structures and 3×3 for energies, which are extrapolated from a Gaussian smearing of 0.2 eV. Each energy had a search for lower electronic states. rev-vdW-DF2's also tested for a magnet, and the other methods have spin only where it found one. Wavenumbers are with the slab held still, so by the reduced mass the stretch of a bond to one of its atoms is too low, by up to about half where that atom is much the lighter. Reactants and products are each at their lowest found, and apart, from runs that aren't among those timed here. Atoms count as bonded within 1.22 times the sum of their covalent radii plus 0.1 Å, and hollows of different stacking aren't told apart.", "search": "The learned potential PET-MAD began 18 scans and 40 guesses with the bonds half made, and refined the lowest, which it also tried at 24 other places. Another learned potential climbed from 32 copies of the lowest tops. DFT tried 2 of the lowest paths, and a lower one may exist. Moves between sites and conformers are taken to be faster than the step. One calculator jumped between all these structures, which is the likely cause of any warning on its trajectory's energy.", "known_errors": ["Against 15 barriers of small molecules on Ru, Rh, Ir and NiAl, derived from measurements (three are those of functionals that match molecular beams, one of them RPBE), the mean absolute error was 0.41 eV (46% of the mean size) in rev-vdW-DF2, 0.50 (55%) in r²SCAN+rVV10, 0.35 (39%) in optB88-vdW and 0.16 (18%) in RPBE. On average rev-vdW-DF2 put the 7 from the gas 0.56 eV (77%) too low, the 5 splittings on the surface 0.29 eV (31%) too low and the 3 recombinations 0.28 eV (22%) too high. In rev-vdW-DF2, 29 differences between them of over 0.2 eV (0.87 on average) were 58% off, and 86% had the right sign. So rev-vdW-DF2 missed our pass mark (0.2 eV and 25%, with differences under 50% off and 85% right in sign). RPBE met it. Trends between faces are barely tested. No measured case had a halogen, a precursor or a large ligand, or was on Mo or a silicide.", "A random 162 steps were searched again on PET-MAD alone, about three times as hard and from another seed. In rev-vdW-DF2 its top was over 0.1 eV lower (about 14% of a typical barrier) in 24, and that much higher in 11. Only 10 of the lower ones were converged saddles that lead to the products, and those were at most 0.5 eV lower.", "As a test of the program alone, VASP made r²SCAN+rVV10 single points on the same structures for 1099 steps of smaller fragments without spin. Its barriers differed from our DFT code's by a mean 0.004 eV (0.6% of their mean size), and by at most 0.03."], "outcome": "The top is a saddle that was converged on DFT's forces, with a negative curvature along its mode. DFT relaxations from its two sides gave the structures before and after it. Those could stop at 0.05 eV/Å, so either may be a shelf and no true minimum.", "top_above_the_reactants_eV": {"rev-vdW-DF2": 1.25, "r²SCAN+rVV10": 1.3, "optB88-vdW": 1.37, "RPBE": 1.33, "range": "0.12 eV, 9% of their mean size (0.12 eV without RPBE)"}, "reaction_energy_eV": {"rev-vdW-DF2": -0.11, "r²SCAN+rVV10": -0.16, "optB88-vdW": -0.02, "RPBE": -0.21, "range": "0.19 eV, 152% of their mean size (0.14 eV without RPBE)", "signs": "too near zero to tell"}, "rates": {"about": "By transition-state theory, at kT/h over the highest in free energy of the top and the two sides, with no tunnelling, diffusion or count of equivalent paths. Where two fragments meet, a constant is per site, and is to be multiplied by both coverages. The adsorbate's atoms vibrate harmonically on a rigid slab, with imaginary modes and those under 50 cm⁻¹ raised to that, which understates the entropy of what is loosely bound.", "°C": [200, 300, 400], "forward": {"rev-vdW-DF2_zero_point_change_to_the_top_eV": -0.05, "rev-vdW-DF2_prefactor_over_the_top_at_300_°C_per_s": "3.0e+12", "log10_rate_constant_per_s": {"rev-vdW-DF2": [-0.4, 1.9, 3.5], "r²SCAN+rVV10": [-0.9, 1.4, 3.1], "optB88-vdW": [-1.7, 0.8, 2.6], "RPBE": [-1.2, 1.2, 2.9], "range": [1.3, 1.1, 0.9], "range_without_RPBE": [1.3, 1.1, 0.9]}}, "backward": {"rev-vdW-DF2_zero_point_change_to_the_top_eV": -0.03, "rev-vdW-DF2_prefactor_over_the_top_at_300_°C_per_s": "1.9e+12", "log10_rate_constant_per_s": {"rev-vdW-DF2": [-1.9, 0.6, 2.3], "r²SCAN+rVV10": [-3.0, -0.3, 1.6], "optB88-vdW": [-2.3, 0.3, 2.1], "RPBE": [-3.8, -1.0, 1.0], "range": [1.9, 1.6, 1.3], "range_without_RPBE": [1.1, 0.9, 0.7]}}}, "in_rev-vdW-DF2": {"apart": {"SiClCH3*": "Si to 1 Mo and 1 Si", "CH3*": "C to 1 Si", "SiCl*": "Si to 1 Mo and 4 Si"}, "along_the_path": {"before": {"eV_against_the_top_on_the_structures_mesh": -0.31, "parting_C1–Si5_Å": 1.92, "bonded": "Si to 1 Mo and 3 Si"}, "top": {"eV_against_the_top_on_the_structures_mesh": 0.0, "parting_C1–Si5_Å": 2.14, "bonded": "C to 1 Si; Si to 1 Mo and 4 Si"}, "after": {"eV_against_the_top_on_the_structures_mesh": -1.33, "parting_C1–Si5_Å": 3.57, "bonded": "C to 1 Si; Si to 2 Mo and 5 Si"}}, "at_the_top": {"bonds_to_the_slab_Å": {"C1–Si(s)": [2.27], "Si5–Si(s)": [2.4, 2.52, 2.64, 2.9], "Si5–Mo(s)": [2.63]}, "own_bonds_Å": {"C1–H2": 1.11, "C1–H3": 1.1, "C1–H4": 1.1, "C1–Si5": 2.14, "Si5–Cl6": 2.12}, "bader_charge_e": -0.32, "bader_charges_e": {"C1": -0.68, "H2": 0.04, "H3": 0.05, "H4": 0.06, "Si5": 0.94, "Cl6": -0.73}, "work_function_eV": {"clean": 4.58, "with_it": 4.39}, "d_band_centre_of_the_bonded_atoms_when_clean_eV": -0.28, "largest_move_of_a_slab_atom_Å": 0.5, "wavenumbers_cm-1": "164i 61 104 127 175 182 245 258 367 473 623 711 1195 1360 1369 2890 2965 3043", "structure_Å": "C1 0.00 0.00 2.07; H2 0.24 -1.08 2.03; H3 0.76 0.46 2.71; H4 -1.00 0.04 2.53; Si5 -0.31 1.61 0.70; Cl6 -0.49 2.95 2.34; Si(s) 0.57 -0.49 -0.07; Si(s) -0.77 2.37 -1.78; Mo(s) 1.63 1.58 -1.09; Si(s) 0.89 3.97 -0.49; Si(s) -2.36 0.68 -0.42"}}, "doubts": ["Some of these results are doubtful; see the notes after them."], "notes_on_the_results": {"doubts": ["SiCl* moves distant atoms of the slab by up to 0.44 Å, so its energy may include a change of the face itself."]}, "run_times": ["a search for a fragment's poses with the learned potential PET-MAD (90 atoms): 559 s on 16 vCPUs (AMD EPYC).", "a search for a step's saddles with the learned potential PET-MAD (90 atoms): 2,191 s on 16 vCPUs (AMD EPYC).", "rev-vdW-DF2 search for a saddle and its ends in our DFT code, with the learned potential PET-MAD choosing the steps (90 atoms): 611 s on 16 vCPUs (AMD EPYC).", "rev-vdW-DF2 relaxation of a slab in our DFT code (84 atoms): 23 s on 16 vCPUs (AMD EPYC).", "rev-vdW-DF2 single point on a slab in our DFT code, with a search for lower electronic states, 3 runs (84 to 90 atoms): 16 to 278 s each on 16 vCPUs (AMD EPYC).", "r²SCAN+rVV10 single point on a slab in our DFT code, with a search for lower electronic states, 2 runs (84 to 90 atoms): 92 to 140 s each on 16 vCPUs (AMD EPYC).", "optB88-vdW single point on a slab in our DFT code, with a search for lower electronic states, 2 runs (84 to 90 atoms): 29 to 54 s each on 16 vCPUs (AMD EPYC).", "RPBE single point on a slab in our DFT code, with a search for lower electronic states, 2 runs (84 to 90 atoms): 41 to 47 s each on 16 vCPUs (AMD EPYC).", "searches for saddles and their ends with a learned potential, and not DFT (90 atoms): 11 s on one shared H100.", "rev-vdW-DF2 force constants of an adsorbate by finite differences in our DFT code (90 atoms): 665 s on 16 vCPUs (AMD EPYC)."]}